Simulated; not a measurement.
{"material": "amorphous SiO₂/largely crystalline HfO₂ with an oxide layer of 50% Be and 50% Tm", "family": "dipole layers between amorphous silica and largely crystalline hafnia", "design": {"dopant": "Be", "codopant": "Tm", "share": 50}, "added_cations_1e14_per_cm2": {"Be": 3.63, "Tm": 3.63}, "method": "Learned potentials made this structure. NEP89 quenched the two films, and PET-MAD relaxed them, and then, with every mass set to 25 u, melted the middle of the stack at 5000 K, held it at 3200 K for 4.5 ps, cooled it to 1400 K in 9 ps and then to 100 K, and relaxed it. r²SCAN in our DFT code at 500 eV (PAW, Γ point, dipole correction) then relaxed it for up to 12 steps, towards 0.12 eV/Å. Atoms tagged 0 stayed where the potentials put them, and those tagged 2 moved as one body. The undoped stacks' and crystalline oxides' values were calculated beforehand in our DFT code, with the same PAW files. A threshold shift is the vacuum step of a blank, which is the same stack with a layer of HfO₂, less this stack's. The learned potential is poor for open 4f shells, so it melted Lu in place of Tm, and only the DFT relaxation tells the two apart. There Tm is trivalent, with its 4f electrons held in the core, so their levels are left out of the gap.", "check_against_measurements": "This method missed its check: for six elements, differences between mean shifts were 0.32 V off, where 0.25 was allowed and predicting no change gives 0.44. That supports a large change's direction, and not its size. The other quantities are unchecked. No measured shift was compared for Be. No measured shift was compared for Tm.", "limits": "There is no silicon channel, gate metal or fixed charge, and the layer was put at the interface by hand. The potentials have no explicit long-range electrostatics. PET-MAD's energies favour large dipoles more than r²SCAN's do, so it probably exaggerates differences between layers. The slab's free faces can set its gap. The melt's height is fixed by an assumed volume for each oxide, which the added thickness mostly repeats.", "note": "This is one small glass. Its step scatters from glass to glass by 0.6 to 1.2 V, depending on the layer, so only the mean of many is a prediction. A state's shares are as our DFT code divides it among the atoms, and another division would give other shares.", "caution": "Some of these results are doubtful; see the notes after them.", "zero_of_the_shifts": "The blank only adds HfO₂ to HfO₂, which should shift nothing, yet its vacuum step lies 0.26 ± 0.05 V from that of the stack with no layer, for an unknown cause. So the zero of these shifts is unsure by about that much, and those from the blank were mostly more negative than the measured ones. This layer's mean shift is negative from the blank and positive from the stack with no layer, so the calculation doesn't show which way it moves a threshold.", "threshold_shift_of_all_cells_V": {"mean": -0.06, "standard_error": 0.083, "cells": 127, "mean_from_the_stack_with_no_layer": 0.203}, "r2SCAN": {"vacuum_step_hafnia_less_silica_eV": -1.523, "slab_gap_eV": 3.984, "highest_filled_state_shares": {"O": 0.94, "Si": 0.01, "Hf": 0.04, "Tm": 0.01, "Be": 0.0}, "lowest_empty_state_shares": {"O": 0.42, "Si": 0.0, "Hf": 0.58, "Tm": 0.0, "Be": 0.0}, "threshold_shift_V": 0.127, "largest_force_left_eV_per_angstrom": 0.255, "dopants": {"Be": {"effective_coordination_number": 3.24, "oxygen_bond_angstrom": 1.584, "share_of_its_oxygens_on_Si": 0.55, "share_of_its_oxygens_on_Hf": 0.55}, "Tm": {"effective_coordination_number": 5.26, "oxygen_bond_angstrom": 2.226, "share_of_its_oxygens_on_Si": 0.3, "share_of_its_oxygens_on_Hf": 0.75}}, "Si_O_Si_bridges": 39, "oxygens_on_one_Si": 18, "O_O_bonds": 0}, "structure_from_the_learned_potentials": {"cell_angstrom": [10.5, 10.5, 28.0], "elements": "O O Si O Si O O O O O Si Si O O O O O O O Si O O Si O O O O O Si O O O O Si O Si O Si O O Si O O O Si O O O Si O Si Si Si Si Si O O O O O O O O O Si Si Si Si O Si O Si O O O Hf O O O O O O O Hf Hf O O O O O Hf Hf O O O O O O Hf Hf O O Hf O Hf O O Hf Hf O Hf Hf O O Hf O Hf O O Hf O O O O O O Hf O Hf O O Hf O O O Hf O Hf Hf O O Hf Hf O O Tm Be O O Tm O O Tm O Be O O Be O Tm O Be", "tags": "111011001000011111000100110010101011101010011011010000000011000001111111212212121112222111212211112111111221122112221222212122221122111211222112111111111111111111", "positions_angstrom": [[2.494, 1.02, 12.858], [10.226, 4.648, 9.354], [2.467, 0.256, 9.275], [2.556, 7.418, 8.531], [2.917, 2.014, 11.667], [0.569, 0.889, 14.901], [2.048, 0.667, 7.704], [3.734, 3.728, 5.771], [1.379, 9.594, 9.665], [0.396, 8.59, 7.487], [4.088, 7.032, 8.181], [5.14, 9.681, 6.652], [4.251, 5.845, 7.094], [2.361, 3.538, 11.921], [2.07, 8.61, 14.254], [6.855, 3.815, 12.018], [0.19, 7.249, 9.755], [0.792, 5.547, 11.649], [7.866, 5.01, 7.382], [4.957, 4.532, 6.455], [5.914, 10.472, 7.854], [8.274, 10.492, 9.053], [1.022, 4.642, 8.345], [4.654, 8.32, 7.391], [6.629, 1.688, 10.33], [6.328, 9.046, 10.028], [7.579, 8.41, 7.682], [7.849, 2.363, 8.121], [9.777, 10.365, 15.242], [9.134, 9.117, 5.61], [1.328, 3.52, 15.0], [1.551, 3.405, 7.433], [7.023, 4.49, 9.662], [1.189, 8.236, 8.835], [8.79, 10.436, 14.007], [10.187, 5.87, 10.449], [4.644, 8.312, 11.804], [7.139, 3.821, 8.201], [3.501, 5.883, 11.561], [9.204, 5.132, 5.239], [2.253, 4.952, 11.134], [6.347, 9.361, 5.577], [3.873, 10.435, 5.979], [2.21, 4.861, 9.493], [2.321, 7.227, 15.061], [7.524, 7.031, 5.496], [6.19, 6.208, 11.641], [2.294, 1.57, 10.234], [2.306, 0.413, 6.121], [3.877, 10.124, 9.682], [7.704, 5.474, 5.833], [7.001, 9.549, 8.677], [0.225, 5.644, 5.626], [2.143, 3.384, 5.891], [7.676, 8.526, 6.057], [5.615, 3.677, 7.672], [6.231, 4.824, 5.427], [2.024, 1.841, 5.387], [4.85, 6.761, 9.552], [9.162, 1.878, 10.67], [0.423, 7.21, 5.17], [0.58, 5.734, 7.22], [1.295, 9.807, 5.455], [1.266, 4.502, 5.062], [0.193, 8.676, 5.895], [4.771, 6.8, 11.16], [7.251, 5.135, 11.089], [8.086, 1.51, 9.543], [8.736, 5.79, 11.192], [6.869, 6.752, 15.227], [4.535, 2.221, 11.674], [6.125, 2.299, 11.718], [9.183, 6.824, 21.104], [3.856, 5.646, 19.279], [7.433, 9.577, 22.877], [5.686, 8.288, 22.497], [3.886, 0.272, 19.229], [2.187, 4.305, 20.914], [5.821, 5.895, 16.127], [3.937, 1.894, 22.936], [8.626, 8.923, 18.112], [5.899, 7.837, 14.391], [5.464, 1.777, 17.427], [9.189, 3.046, 22.502], [0.434, 0.461, 21.403], [5.691, 4.296, 20.917], [0.439, 1.895, 22.93], [9.165, 3.404, 13.691], [1.776, 2.672, 17.606], [4.483, 9.813, 14.206], [9.184, 8.289, 22.496], [9.211, 4.384, 18.559], [3.93, 9.579, 22.871], [7.434, 7.137, 22.924], [9.32, 0.71, 16.591], [3.93, 2.927, 19.098], [0.522, 0.162, 19.274], [8.79, 6.322, 18.172], [7.435, 5.706, 21.397], [2.526, 0.053, 14.606], [3.848, 8.254, 18.572], [0.572, 5.062, 19.17], [2.176, 9.336, 18.764], [3.326, 4.847, 16.921], [7.092, 3.742, 14.267], [3.932, 7.139, 22.923], [3.935, 4.334, 22.869], [2.428, 4.313, 18.788], [0.118, 2.44, 16.47], [0.43, 9.58, 22.868], [3.933, 5.708, 21.397], [4.567, 6.584, 17.608], [7.259, 3.998, 18.824], [7.439, 1.892, 22.938], [3.935, 0.461, 21.409], [0.436, 4.335, 22.865], [3.29, 4.106, 15.072], [5.689, 9.547, 20.919], [2.186, 6.827, 21.099], [5.689, 3.043, 22.504], [2.188, 1.575, 21.115], [10.296, 8.973, 15.74], [5.684, 6.821, 21.107], [5.564, 9.724, 16.513], [2.182, 9.551, 20.913], [9.187, 4.3, 20.914], [2.188, 3.046, 22.5], [5.688, 1.572, 21.122], [5.965, 2.62, 19.156], [6.798, 1.657, 13.061], [9.186, 1.575, 21.118], [7.436, 0.458, 21.41], [7.243, 0.776, 19.288], [2.38, 10.343, 16.96], [7.766, 5.678, 14.353], [2.184, 8.291, 22.493], [7.34, 2.459, 15.626], [10.046, 7.56, 17.078], [0.434, 5.71, 21.392], [7.439, 4.333, 22.872], [9.179, 9.55, 20.917], [3.447, 1.481, 17.594], [9.15, 0.271, 18.595], [0.435, 7.139, 22.919], [3.633, 7.642, 16.005], [9.054, 1.578, 12.735], [4.906, 8.778, 15.466], [0.947, 7.902, 18.362], [0.893, 6.638, 15.73], [5.799, 1.052, 15.342], [6.259, 7.431, 18.332], [9.764, 4.266, 16.483], [10.377, 4.964, 14.523], [5.074, 3.643, 14.322], [4.921, 9.355, 10.435], [9.671, 2.409, 18.315], [7.945, 7.509, 16.157], [5.06, 8.643, 13.308], [2.741, 5.854, 14.256], [5.668, 9.462, 18.629], [3.597, 1.692, 15.512], [7.69, 7.468, 17.789]]}, "structure_after_r2SCAN": {"cell_angstrom": [10.5, 10.5, 28.0], "elements": "O O Si O Si O O O O O Si Si O O O O O O O Si O O Si O O O O O Si O O O O Si O Si O Si O O Si O O O Si O O O Si O Si Si Si Si Si O O O O O O O O O Si Si Si Si O Si O Si O O O Hf O O O O O O O Hf Hf O O O O O Hf Hf O O O O O O Hf Hf O O Hf O Hf O O Hf Hf O Hf Hf O O Hf O Hf O O Hf O O O O O O Hf O Hf O O Hf O O O Hf O Hf Hf O O Hf Hf O O Tm Be O O Tm O O Tm O Be O O Be O Tm O Be", "tags": "111011001000011111000100110010101011101010011011010000000011000001111111212212121112222111212211112111111221122112221222212122221122111211222112111111111111111111", "positions_angstrom": [[2.517, 0.987, 12.63], [10.214, 4.627, 9.334], [2.468, 0.268, 9.254], [2.556, 7.418, 8.531], [2.964, 2.046, 11.53], [0.464, 0.877, 14.465], [2.048, 0.667, 7.704], [3.734, 3.728, 5.771], [1.394, 9.594, 9.667], [0.396, 8.59, 7.487], [4.088, 7.032, 8.181], [5.14, 9.681, 6.652], [4.251, 5.845, 7.094], [2.418, 3.559, 11.899], [2.058, 8.544, 13.902], [6.964, 3.732, 12.085], [0.198, 7.237, 9.75], [0.753, 5.504, 11.64], [7.866, 5.01, 7.382], [4.957, 4.532, 6.455], [5.914, 10.472, 7.854], [8.282, 10.487, 9.041], [1.022, 4.642, 8.345], [4.654, 8.32, 7.391], [6.653, 1.696, 10.281], [6.332, 9.035, 10.016], [7.579, 8.41, 7.682], [7.849, 2.363, 8.121], [9.774, 10.285, 14.956], [9.134, 9.117, 5.61], [1.207, 3.599, 14.623], [1.551, 3.405, 7.433], [7.023, 4.449, 9.684], [1.189, 8.236, 8.835], [8.796, 10.173, 13.718], [10.166, 5.859, 10.406], [4.632, 8.29, 11.667], [7.139, 3.821, 8.201], [3.472, 5.932, 11.453], [9.204, 5.132, 5.239], [2.248, 4.965, 11.113], [6.347, 9.361, 5.577], [3.873, 10.435, 5.979], [2.192, 4.868, 9.484], [2.366, 7.178, 14.701], [7.524, 7.031, 5.496], [6.148, 6.102, 11.648], [2.317, 1.657, 10.1], [2.306, 0.413, 6.121], [3.879, 10.149, 9.661], [7.704, 5.474, 5.833], [7.001, 9.549, 8.677], [0.225, 5.644, 5.626], [2.143, 3.384, 5.891], [7.676, 8.526, 6.057], [5.615, 3.677, 7.672], [6.231, 4.824, 5.427], [2.024, 1.841, 5.387], [4.924, 6.719, 9.492], [9.19, 1.899, 10.634], [0.423, 7.21, 5.17], [0.58, 5.734, 7.22], [1.295, 9.807, 5.455], [1.266, 4.502, 5.062], [0.193, 8.676, 5.895], [4.792, 6.77, 11.089], [7.264, 5.063, 11.123], [8.108, 1.511, 9.522], [8.733, 5.772, 11.164], [7.081, 6.859, 14.78], [4.566, 2.298, 11.555], [6.156, 2.252, 11.693], [9.105, 6.796, 20.704], [3.786, 5.644, 18.868], [7.356, 9.549, 22.477], [5.608, 8.26, 22.098], [3.803, 0.25, 18.841], [2.11, 4.276, 20.514], [6.148, 5.712, 15.54], [3.859, 1.866, 22.536], [8.497, 9.01, 17.771], [6.002, 7.929, 14.114], [5.264, 1.879, 17.072], [9.112, 3.018, 22.102], [0.357, 0.432, 21.003], [5.613, 4.268, 20.517], [0.361, 1.866, 22.531], [9.17, 3.279, 13.881], [1.619, 2.742, 17.139], [4.432, 9.82, 13.944], [9.106, 8.261, 22.096], [9.108, 4.449, 18.188], [3.853, 9.55, 22.472], [7.357, 7.109, 22.524], [9.23, 0.74, 16.18], [3.769, 2.922, 18.782], [0.457, 0.172, 18.857], [8.708, 6.419, 17.911], [7.357, 5.677, 20.998], [2.431, -0.011, 14.35], [3.81, 8.209, 18.15], [0.488, 5.091, 18.797], [2.136, 9.314, 18.391], [3.368, 4.812, 16.515], [6.978, 4.035, 14.418], [3.854, 7.111, 22.524], [3.857, 4.306, 22.469], [2.324, 4.309, 18.369], [-0.168, 2.613, 15.917], [0.353, 9.552, 22.468], [3.856, 5.68, 20.998], [4.548, 6.558, 17.241], [7.14, 4.051, 18.461], [7.361, 1.864, 22.538], [3.858, 0.432, 21.01], [0.359, 4.307, 22.465], [3.178, 3.996, 14.717], [5.611, 9.519, 20.519], [2.108, 6.799, 20.7], [5.612, 3.015, 22.104], [2.11, 1.547, 20.715], [10.466, 9.037, 15.627], [5.607, 6.793, 20.707], [5.549, 9.828, 16.18], [2.105, 9.522, 20.514], [9.11, 4.272, 20.514], [2.11, 3.018, 22.1], [5.61, 1.543, 20.722], [5.846, 2.652, 18.78], [6.741, 1.413, 12.935], [9.108, 1.547, 20.718], [7.359, 0.43, 21.011], [7.148, 0.825, 18.885], [2.351, 10.295, 16.575], [8.043, 5.858, 13.877], [2.106, 8.263, 22.093], [7.258, 2.578, 15.549], [10.091, 7.464, 16.765], [0.356, 5.682, 20.992], [7.362, 4.305, 22.472], [9.101, 9.522, 20.517], [3.27, 1.522, 17.244], [9.08, 0.358, 18.182], [0.358, 7.111, 22.52], [3.72, 7.582, 15.603], [8.982, 1.518, 12.7], [4.938, 8.856, 15.169], [0.914, 7.854, 18.097], [0.941, 6.628, 15.403], [5.688, 1.202, 15.006], [6.226, 7.434, 17.79], [9.684, 4.537, 16.167], [10.293, 5.113, 14.047], [5.074, 3.492, 14.152], [4.908, 9.335, 10.374], [9.535, 2.492, 17.841], [8.08, 7.585, 15.791], [5.098, 8.714, 13.08], [2.765, 5.802, 13.919], [5.65, 9.478, 18.24], [3.435, 1.714, 15.179], [7.718, 7.593, 17.418]]}, "notes_on_the_results": {"known_limit": "Where our DFT code holds a lanthanide's 4f shell in the core, it uses pslibrary's PAW files with an added f projector. That projector was set by agreement with VASP, so a repeat in VASP isn't wholly independent. "}, "run_times": ["melt and quench of 2 cells with the learned potential PET-MAD, 64 runs (162 atoms): 2,083 to 5,245 s each on 4 vCPUs (AMD EPYC, Intel Xeon).", "r²SCAN relaxation in our DFT code, 128 runs (162 atoms): 116 to 1,040 s each on 16 vCPUs (AMD EPYC, Intel Xeon).", "HSE06 single point in our DFT code, 4 runs (162 atoms): 441 to 1,067 s each on 16 vCPUs (AMD EPYC, Intel Xeon)."]}